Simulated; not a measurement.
{"property": "migration barrier of a dopant or an impurity", "host": "CaF2", "host_structure": "fluorite-type", "guest": "Cu", "defect": "interstitial Cu", "charge": 1, "unpaired_electrons": 0, "choice_of_charge": "A rough first look in r²SCAN tried the charges +2, +1 and 0. This one was taken as the lowest of those over part of the gap. It needn't be the stable one at a given Fermi level.", "definition": "The highest point of the lowest path that was found on which the guest can travel without end in at least one direction, counted from the defect's lowest form (a form is a relaxed local minimum), at a fixed charge and spin. As for diffusion in equilibrium, the path needn't pass through that form, though a guest that starts there has to get out of it first. The guest may take a host atom's site while that atom stays beside it (within 3.3 Å for the lowest form, unless the path has a lower one, and about 4.7 Å on the way, or 0.3 Å more in the larger cell). It leaves out the energy to form the defect, and any trapping at others.", "method": "Plane-wave PAW DFT in our DFT code, on the host's r²SCAN lattice, with the supercell fixed and all atoms free. Forms were relaxed from many starts and joined by climbing-image elastic bands, in r²SCAN at 420 eV, in 81 sites with one mean-value k-point. The search then went on from its low forms and hops in 324 sites with the Γ point. In all it took 39 relaxations and 14 bands in r²SCAN. r²SCAN's barrier is from single points on the deciding structures, at 520 eV with one mean-value k-point. HSE06's adds to each of those the change from r²SCAN to HSE06 in the 81-site cell, where both relaxed the forms and the bands. HSE06 had no search of its own. The barrier has no spin polarisation. Single points at 420 eV, with the searches' k-points, then tested the lowest form and the highest saddle against r²SCAN's triplet and, if that lay under 2.5 eV above, against a start with opposite spins. Warnings about magnetism can come from those. A charged cell has a uniform background, and no correction, which would nearly cancel in a barrier. There is no zero-point, thermal, spin–orbit or added dispersion term.", "known_errors": "Against measured barriers of interstitials, r²SCAN missed 13 in covalent semiconductors, mostly silicon, by 0.11 eV on average (at worst 0.75 too low); 5 of H, Li and He in TiO₂, SnO₂ and In₂O₃ by 0.42 eV on average (at worst 1.15 too low); and 10 loosely measured ones, most in nitrides, by 0.43 eV on average (at worst 1.15 too low). HSE06 did about as well. None was of a halogen or in HfO₂, ZrO₂ or Al₂O₃, and a measured barrier can include trapping or be along a harder direction. The search can miss a lower form or path. A second one, with other random starts and twice the effort, moved 3 of 97 barriers by over 0.1 eV. VASP, on the same structures, came within 0.02 eV of 18 r²SCAN barriers of closed-shell defects in hosts with a gap, on average, and 0.11 at worst.", "migration_barrier_eV": {"r2SCAN": 1.43, "HSE06": 1.51}, "r2SCAN_barrier_is_for_travel": "in all three dimensions", "directions": {"about": "These are r²SCAN's as relaxed, and those by extent count from form A. Directions and planes are in the conventional cell, and stand for their equivalents, which together may span more dimensions than one path does. All but the lowest had a lighter search, and so are upper bounds.", "r2SCAN_barriers_by_extent_of_travel_eV": {"in all three dimensions": 1.43}}, "path": {"about": "Structures and energies here are r²SCAN's as relaxed, before the final single points, and energies count from form A. A letter stands for all of a form's copies by symmetry, and a hop may be taken either way. Up to five of the lowest forms are listed, with those on the path. Other atoms than those named may lie well off their sites.", "forms": {"A": {"r2SCAN_energy_eV": 0.0, "is": "Cu between the sites. Nearest to the guest are 8 F at 2.29 to 2.30 Å and 6 Ca at 2.86 Å."}, "B": {"r2SCAN_energy_eV": 1.78, "is": "Cu 0.9 Å from a site of Ca, with a displaced Ca atom 3.2 Å from it. Nearest to the guest are 4 F at 2.06 to 2.09 Å."}}, "hops": [{"hop": 1, "between": ["A", "A"], "largest_moves": "Cu by 3.9 Å", "r2SCAN_energies_along_it_eV": [0.0, 0.19, 0.72, 1.29, 1.43, 1.3, 0.72, 0.19, 0.0], "is_the_highest": true}], "a_sequence_of_hops_that_repeats": [1], "at_the_highest_saddle": "Nearest to the guest are 2 F at 1.76 Å."}, "r2SCAN_as_relaxed_by_sites_in_the_supercell_eV": {"81": 1.7, "324": 1.43, "81, for the larger cell's form and saddle": 1.7}, "structures": {"about": "The cells are the host's r²SCAN ones. The atoms are those within 4.5 Å of the guest, in Å from it, as r²SCAN relaxed them. The saddle needn't lie beside the lowest form.", "space_group": "Fm-3m (225)", "conventional_cell_ang": [[5.439, 0.0, 0.0], [0.0, 5.439, 0.0], [0.0, 0.0, 5.439]], "supercell_ang": [[0.0, 0.0, 16.316], [16.316, 0.0, 0.0], [0.0, 16.316, 0.0]], "lowest_form": ["Cu 0.00 0.00 0.00", "F -1.32 1.32 1.32", "F 1.32 1.32 -1.32", "F -1.33 -1.33 1.33", "F 1.33 -1.33 -1.33", "F -1.33 -1.33 -1.33", "F 1.33 1.33 1.33", "F -1.33 1.33 -1.33", "F 1.33 -1.33 1.33", "Ca 0.00 2.86 0.00", "Ca -2.86 0.00 0.00", "Ca 0.00 0.00 2.86", "Ca 0.00 0.00 -2.86", "Ca 2.86 0.00 0.00", "Ca 0.00 -2.86 0.00"], "highest_saddle": ["Cu 0.00 0.00 0.00", "F 1.71 0.30 0.30", "F -1.71 -0.30 -0.30", "Ca 0.10 1.77 1.77", "Ca -0.10 -1.77 -1.77", "F 1.34 -0.13 -2.54", "F 1.34 -2.54 -0.13", "F -1.35 2.54 0.13", "F -1.35 0.13 2.54", "F 1.35 2.82 0.13", "F 1.35 0.13 2.82", "F -1.35 -0.13 -2.82", "F -1.35 -2.83 -0.13", "Ca 2.83 1.40 -1.37", "Ca -2.83 1.37 -1.40", "Ca 2.83 -1.37 1.40", "Ca -2.83 -1.40 1.38", "F 1.37 2.65 -2.66", "F -1.37 2.66 -2.65", "F 1.37 -2.66 2.65", "F -1.37 -2.65 2.66", "F 4.17 -0.01 -0.01", "F -4.17 0.01 0.01", "Ca -0.01 1.33 -4.06", "Ca 0.01 4.06 -1.32", "Ca -0.01 -4.06 1.33", "Ca 0.01 -1.33 4.06", "F 1.38 -2.89 -2.89", "F -1.39 2.89 2.89", "F 1.49 2.93 2.93", "F -1.49 -2.93 -2.93"]}, "warnings_in_any_run_including_those_set_aside": {"cutoff_below_recommended": "The cutoff of 420 eV is below the recommended 500 eV.", "neb_end_point": "The first end point is at least 1.813 eV higher than another geometry on the same side of the energy maximum, so the barrier from this end point is underestimated."}, "run_times": ["a first look at one charge, with several r²SCAN relaxations side by side, in our DFT code (82 atoms): 251 s on 16 vCPUs (AMD EPYC).", "a stretch of the search, which is many r²SCAN relaxations and elastic bands, in our DFT code, 2 runs (82 to 325 atoms): 1,375 to 1,618 s each on 16 vCPUs (AMD EPYC).", "r²SCAN single point, in our DFT code, 2 runs (82 atoms): 27 to 31 s each on 16 vCPUs (AMD EPYC).", "r²SCAN single point, at the higher cutoff and on the finer mesh, in our DFT code, 2 runs (325 atoms): 167 to 194 s each on 16 vCPUs (AMD EPYC).", "relaxations in r²SCAN and then in HSE06, in our DFT code (82 atoms): 76 s on 16 vCPUs (AMD EPYC).", "elastic bands in r²SCAN and then in HSE06, with their ends' relaxations, in our DFT code (82 atoms): 439 s on 16 vCPUs (AMD EPYC).", "HSE06 single point, in our DFT code (82 atoms): 41 s on 16 vCPUs (AMD EPYC).", "r²SCAN single points that test a closed shell against spin-polarised states, in our DFT code, 3 runs (82 to 325 atoms): 61 to 597 s each on 16 vCPUs (AMD EPYC)."]}